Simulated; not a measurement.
{"formula": "SrMn2AsP", "space_group": "I4mm", "property": "magnetic ordering temperature, exchange couplings and magnons", "method": {"name": "r²SCAN linear response, with a classical Monte Carlo", "program": "The DFT code and UppASD 6.0.2"}, "notes": ["These values belong to the calculated collinear order, which may well not be the real one, and another order would have others.", "The spins are turned slightly, with all the electrons free to relax, and the energy is mapped on E = −Σ J e·e over pairs of unit vectors, so a positive J favours parallel spins.", "The model leaves out anisotropy, which can hold a collinear order against a small gain.", "The Curie–Weiss temperature is much rougher than an ordering temperature, and can have the wrong sign where couplings compete.", "A coupling's neighbours are the number of such pairs that an atom of its first site has, on average.", "With the same couplings, quantum spins S would have mean-field and Curie–Weiss temperatures (S + 1)/S times as large as these classical ones.", "The remaining notes are on the crystal's structure and ground state.", "r²SCAN can choose the wrong magnetic order, or give one to a crystal that really has none."], "caution": "Some of these results are doubtful; see the notes after them.", "structure": {"cell": {"a": 4.025, "c": 12.824}, "sites": [["Sr", "2a", 0, 0, 0], ["Mn", "4b", 0, 0.5, 0.2427], ["As", "2a", 0, 0, 0.3618], ["P", "2a", 0, 0, 0.6361]], "relaxed_in": "r²SCAN", "starting_structure": "a calculated one from the Open Quantum Materials Database"}, "values": {"neel_temperature_K": null, "mean_field_temperature_K": null, "curie_weiss_temperature_K": -2990, "model_keeps_the_order": false, "magnon_bandwidth_meV": null, "mean_spins_with_what_they_induce_μB": {"Mn": 4.32}, "chief_couplings": [{"pair": "Mn–Mn", "distance_Å": 2.85, "neighbours": 4, "spins": "opposed", "J_meV": -112.2}, {"pair": "Mn–Mn", "distance_Å": 4.03, "neighbours": 4, "spins": "parallel", "J_meV": -57.2}, {"pair": "Mn–Mn", "distance_Å": 5.69, "neighbours": 4, "spins": "parallel", "J_meV": 2.3}, {"pair": "Mn–Mn", "distance_Å": 6.41, "neighbours": 2, "spins": "opposed", "J_meV": -18.5}, {"pair": "Mn–Mn", "distance_Å": 7.02, "neighbours": 8, "spins": "parallel", "J_meV": -4.5}, {"pair": "Mn–Mn", "distance_Å": 7.57, "neighbours": 4, "spins": "opposed", "J_meV": -4.5}, {"pair": "Mn–Mn", "distance_Å": 7.57, "neighbours": 4, "spins": "opposed", "J_meV": -1.5}]}, "ground_state": {"method": "r²SCAN", "program": "dft", "energy_above_hull_meV_per_atom": 6, "magnetic_order": "antiferromagnetic"}, "notes_on_the_results": {"notes": ["In this calculation it is an insulator.", "All of one atom's couplings add up to: Mn +260 meV. In such a sum each counts as positive where it favours this order. The model fades them out between 7 and 14 Å, and each sum is of the faded ones, though the chief couplings are given whole. In the model, parallel spins lie 517 meV per spin above this order, with the structure held.", "Cooled in UppASD, the model ends in another collinear order, 2.1 meV per spin below this order. That gain is 1.6% of the cooled state's energy. In that state the Mn–Mn pairs at 2.85 Å that are opposed in this order have a mean cosine of 0.00, and the Mn–Mn pairs at 4.03 Å that are parallel in this order have a mean cosine of −1.00.", "In a classical Monte Carlo (UppASD) the cooled state orders at 338 K, against 1020 K in mean field. Since that state isn't the collinear order that was calculated, neither of its temperatures is given as a value. Couplings from small turns may not hold so far from the calculated order, so they suggest only that turning some spins would lower it.", "The response is on a k-mesh of 243 points, with a smearing of 0.05 eV.", "For Cr, Mn, Fe and Ni, r²SCAN's couplings are usually too strong (judging by Alaei et al., arXiv:2504.15764). Classical spins order too low, which partly hides that in the temperature.", "The remaining notes are on the crystal's structure and ground state.", "Without a U, the gap in r²SCAN of a compound with moments on an open d shell can be several times too narrow."]}, "run_times": {"this_property": ["r²SCAN single point (5 atoms, 147 k-points, spin-polarised, light settings): 11 s on 4 vCPUs (AMD EPYC).", "r²SCAN single point with exchange couplings (5 atoms, 243 k-points, spin-polarised): 4.2 min on 4 vCPUs (Intel Xeon).", "UppASD, classical Heisenberg Monte Carlo temperature scan with the model's ground state (2 spins and 208 couplings per cell, supercells of some thousands of spins): 3.5 min on 2 vCPUs (AMD EPYC).", "Together these used 25 vCPU-minutes."]}}